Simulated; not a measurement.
{"formula": "Ba7In3N2", "space_group": "Cmmm", "property": "Bader charges", "method": {"name": "r²SCAN, with Bader's analysis of the density", "program": "our DFT code", "known_error": "In our tests on over 100 crystals, our DFT code's and VASP's mean charges of an element differed by 0.01 e in the median, and by about 0.3 e at most, in perchlorates, where our DFT code's match a calculation with all the electrons."}, "notes": ["Sites are numbered by element in the order of the structure's list, and are given only where an element's atoms differ by 0.05 e or more.", "A Bader charge is not an oxidation state: in a salt it's usually smaller, and in an alloy it also counts how the atoms share the space.", "Our own script averages the atoms' charges, and gives any maximum of the density on a bond between two like atoms of a non-metal or metalloid to those atoms.", "Electrons between the atoms, as in an electride, count as an atom's unless the density has a maximum there.", "The remaining notes are on the crystal's structure and ground state.", "r²SCAN can give a metal moments that are too large, or that the real one lacks, and can choose the wrong order."], "caution": "The crystal's structure or ground state is in some doubt; see the notes after the results.", "values": {"mean_charges_e": {"Ba": 1.14, "In": -1.43, "N": -1.85}, "charges_of_unlike_sites_e": {"Ba1": 1.14, "Ba2": 1.09, "Ba3": 1.14, "Ba4": 1.19, "In1": -1.9, "In2": -1.19}, "mean_basin_volumes_Å3": {"Ba": 31.2, "In": 53.9, "N": 20.1}}, "structure": {"cell": {"a": 5.371, "b": 27.588, "c": 5.674}, "sites": [["Ba", "2a", 0, 0, 0], ["Ba", "4i", 0, 0.1996, 0], ["Ba", "4i", 0, 0.4039, 0], ["Ba", "4j", 0, 0.1082, 0.5], ["In", "2c", 0.5, 0, 0.5], ["In", "4j", 0, 0.2868, 0.5], ["N", "4i", 0, 0.1097, 0]], "relaxed_in": "r²SCAN", "starting_structure": "a calculated one from the Alexandria database"}, "ground_state": {"method": "r²SCAN", "program": "our DFT code", "energy_above_hull_meV_per_atom": 35, "magnetic_order": "antiferromagnetic"}, "notes_on_the_results": {"notes": ["The remaining notes are on the crystal's structure and ground state.", "In its magnetic order, a distortion strains the crystal by up to 0.5% and shifts atoms by up to 0.06 Å, which is averaged out in the structure that is given."]}, "run_times": {"this_property": ["Our DFT code, r²SCAN single point with Bader charges (24 atoms, 120 k-points, spin-polarised): 2.0 min on 16 vCPUs (AMD EPYC)."]}}